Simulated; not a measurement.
{"formula": "Hf3VMn8", "space_group": "P3m1", "property": "orbital make-up of the electronic states", "method": {"name": "r²SCAN, with Löwdin's projections of the states", "program": "our DFT code", "known_error": "In our tests on 61 crystals, our DFT code and VASP agreed within 0.05 eV on a centre and 1 point on a share nine times in ten, but another choice of orbitals often changes a share by 10 to 60% of itself, and typically moves a centre by 0.1 eV, or by 0.3 for an early metal's d and 0.7 for a metal's p."}, "notes": ["Our DFT code projects the states on free atoms' orbitals, made orthogonal by Löwdin's method, and our own script averages over energy, so counts and shares are approximate.", "A shell's centre is the mean energy of the middle 80% of its filled states, over all its element's atoms, and its marks are the means around their 10% and 90% points. Its count includes its share of the bonds, so a formally empty shell has one too.", "Energies are from the Fermi level, and states are counted down to −12 eV, or −17 for Hf 5d and V 3d. A shell may have gaps between its marks, so its centre is a mean and needn't be a level. Weight in a distant band can pull a mark far out, and the centre too.", "Densities of states are of both spins, and are converged to about 5%, except beside narrow peaks and in dips. Those at the Fermi level are averaged over about 0.1 eV, so beside a steep edge they take in its tail.", "The rest of the states lies in shells that aren't named, such as most elements' outer s, or in no orbital, as between the atoms. Most metals' empty p shells aren't projected on, so their neighbours' counts and shares take in part of that weight.", "These states are calculated without spin–orbit coupling, which would split Hf 5d.", "The remaining notes are on the crystal's structure and ground state.", "r²SCAN can give a metal moments that are too large, or that the real one lacks, and can choose the wrong order.", "r²SCAN's large moments on Mn made several metals' volumes over 5% too large in our tests."], "caution": "The crystal's structure or ground state is in some doubt; see the notes after the results.", "values": {"filled_shells": {"Hf 5d": {"electrons_per_atom": 3.3, "centre_eV": -2.01, "lower_mark_eV": -4.3, "upper_mark_eV": -0.5}, "V 3d": {"electrons_per_atom": 3.8, "centre_eV": -1.48, "lower_mark_eV": -3.5, "upper_mark_eV": -0.5}, "Mn 3d": {"electrons_per_atom": 5.7, "centre_eV": -2.85, "lower_mark_eV": -4.2, "upper_mark_eV": -0.9}}, "states_at_the_fermi_level_per_eV_per_atom": 0.47, "mean_states_per_eV_per_atom_in_ranges_from_the_fermi_level": {"−1.5 to 0 eV": 1.03, "−0.3 to 0 eV": 0.55, "0 to 0.3 eV": 0.47, "0 to 1.5 eV": 1.13}, "shares_at_the_fermi_level_percent": {"Mn 3d": 46, "Hf 5d": 22, "V 3d": 10, "the rest": 22}, "states_at_the_fermi_level_per_eV_per_atom_of_its_element": {"Hf 5d": 0.42, "V 3d": 0.54, "Mn 3d": 0.32}}, "structure": {"cell": {"a": 5.116, "c": 8.171}, "sites": [["Hf", "1a", 0, 0, 0], ["Hf", "1a", 0, 0, 0.3682], ["Hf", "1b", "1/3", "2/3", 0.5137], ["V", "1b", "1/3", "2/3", 0.8719], ["Mn", "1c", "2/3", "1/3", 0.4379], ["Mn", "1c", "2/3", "1/3", 0.9365], ["Mn", "3d", 0.4952, 0.5048, 0.1848], ["Mn", "3d", 0.8376, 0.1624, 0.6899]], "relaxed_in": "r²SCAN", "starting_structure": "a calculated one, made by putting other elements into a structure from the Materials Project or the Crystallography Open Database and relaxing it with the learned potential PET-OMat"}, "ground_state": {"method": "r²SCAN", "program": "our DFT code", "energy_above_hull_meV_per_atom": 49, "magnetic_order": "antiferromagnetic"}, "notes_on_the_results": {"notes": ["Within 1.5 eV of the Fermi level the density of states, per eV and atom and averaged over about 0.1 eV, is highest (1.49) at −1.15 eV. It stays above half of that from −1.53 to −0.33 eV, which reaches beyond those 1.5 eV. Within 1.5 eV of the Fermi level it is lowest (0.42) at +0.10 eV.", "The remaining notes are on the crystal's structure and ground state.", "In its magnetic order, a distortion strains the crystal by up to 1.2% and shifts atoms by up to 0.08 Å, which is averaged out in the structure that is given."]}, "run_times": {"this_property": ["Our DFT code, r²SCAN single point with density of states (24 atoms, 140 k-points, 832-point k-mesh for the density of states, spin-polarised): 14 min on 16 vCPUs (AMD EPYC)."]}}